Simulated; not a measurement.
{"formula": "SrU(BO3)2", "space_group": "R-3", "property": "band gap", "method": {"name": "HSE06, without phonons or spin–orbit coupling", "program": "dft", "known_error": "We have no test on such magnets, and in our tests on four magnetic dioxides of actinides HSE06 missed the measured gap by 0.3 eV on average."}, "notes": ["The least direct gap is taken within one spin.", "Spin–orbit coupling, which is left out, splits a partly filled f shell, and may change this gap markedly.", "Coordinates of k are in the reciprocal axes of the conventional cell.", "The remaining notes are on the crystal's structure and ground state.", "The ground state's moments on uranium are the spins alone, without the orbital moments that spin–orbit coupling brings. The real moments on uranium, and their order, may be quite different, or they may vanish.", "r²SCAN+U can choose the wrong magnetic order, or give one to a crystal that really has none."], "caution": "The crystal's structure or ground state is in some doubt; see the notes after the results.", "values": {"band_gap_eV": 3.43, "gap_type": "indirect", "valence_top_at": "Γ", "conduction_bottom_at": "zone-boundary point k = (0.5, 0, 0.5)", "least_direct_gap_eV": 3.47, "least_direct_gap_at": "zone-boundary point k = (0.5, 0, 0.5)", "band_gap_with_spin_orbit_eV": null, "sizes_of_the_largest_moments_within_atomic_spheres_μB": {"U": 1.71}}, "structure": {"cell": {"a": 5.129, "c": 17.734}, "sites": [["Sr", "3a", 0, 0, 0], ["U", "3b", 0, 0, 0.5], ["B", "6c", 0, 0, 0.2449], ["O", "18f", 0.0304, 0.2825, 0.245]], "relaxed_in": "r²SCAN+U (U = 1 eV on uranium)", "starting_structure": "a calculated one from the Alexandria database"}, "ground_state": {"method": "r²SCAN+U", "program": "dft", "energy_above_hull_meV_per_atom": 42, "band_gap_eV": 2.04, "band_gap_with_spin_orbit_eV": 1.73, "magnetic_order": "ferromagnetic", "kind_of_order_is_decided_in_this_method": false}, "notes_on_the_results": {"notes": ["Both edges belong to the majority spin.", "HSE06 with spin–orbit coupling isn't set up here for magnets. The change that the coupling makes in r²SCAN+U would leave a gap of 3.12 eV, but what it does to this partly filled shell there needn't hold in HSE06.", "The remaining notes are on the crystal's structure and ground state.", "The magnetic order is undecided, since the lowest states are too close to rank with confidence."]}, "run_times": {"this_property": ["HSE06 single point, 2 runs (10 atoms, 4×4×4 k-mesh, spin-polarised): 33 to 44 s each on 16 vCPUs (Intel Xeon).", "PBEsol+U single point, 2 runs (10 atoms, 25 k-points, spin-polarised): 6 to 7 s each on 4 vCPUs (Intel Xeon).", "PBEsol+U search for the lowest filling of the orbitals (10 atoms, 25 k-points, spin-polarised, light settings): 20 s on 4 vCPUs (Intel Xeon).", "Together these used 23 vCPU-minutes."]}}